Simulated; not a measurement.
{"formula": "Mg3Si2O5(OH)4", "space_group": "P31m", "property": "electronic permittivity and Born charges", "method": {"name": "HSE06 perturbation theory, with the ions held, on the structure from r²SCAN+rVV10", "program": "dft", "known_error": "In our tests of HSE06 on 19 crystals without moments, the electronic permittivity was typically 2% from the measured one, and at worst 35% too low, but no tested crystal was molecular or hydrogen-bonded."}, "notes": ["The indices and the reflectance, at normal incidence, hold well below the gap and above the vibrations, and the polarisability is by Clausius and Mossotti's relation. A single permittivity is a mean over directions, and the single index and the reflectance follow from the mean electronic permittivity. The principal indices are listed lowest first, and the birefringence is their spread.", "Tensors have x along a and y in the plane of a and b, and a Born tensor is that of the atom at its site's listed position, with a row for each direction of the field. An element's sites are numbered in the structure's order.", "The structure's stability wasn't tested in HSE06.", "The remaining notes are on the crystal's structure and ground state.", "The gap in r²SCAN+rVV10 is typically 20 to 30% too narrow, by our tests."], "structure": {"cell": {"a": 5.302, "c": 7.216}, "sites": [["Mg", "3c", 0.3316, 0, 0], ["H", "1a", 0, 0, 0.2891], ["H", "3c", 0.6527, 0, 0.7329], ["Si", "2b", "1/3", "2/3", 0.3837], ["O", "1a", 0, 0, 0.1562], ["O", "2b", "1/3", "2/3", 0.1629], ["O", "3c", 0.5076, 0, 0.4675], ["O", "3c", 0.6656, 0, 0.8657]], "relaxed_in": "r²SCAN+rVV10", "starting_structure": "a measured one from the Crystallography Open Database"}, "values": {"electronic_permittivity": 2.4, "refractive_index": 1.55, "principal_refractive_indices": [1.546, 1.553, 1.553], "birefringence": 0.007, "reflectance_below_the_gap": 0.047, "electronic_polarisability_Å3_per_formula_unit": 13.4, "electronic_permittivity_tensor": [[2.41, 0, 0], [0, 2.41, 0], [0, 0, 2.39]], "born_charges_e": [{"site": "Mg", "mean": 1.98, "tensor": [[2.01, 0, 0.02], [0, 2.06, 0], [0.06, 0, 1.87]]}, {"site": "H1", "mean": 0.34, "tensor": [[0.46, 0, 0], [0, 0.46, 0], [0, 0, 0.11]]}, {"site": "H2", "mean": 0.45, "tensor": [[0.37, 0, 0.08], [0, 0.37, 0], [0.12, 0, 0.61]]}, {"site": "Si", "mean": 3.21, "tensor": [[3.44, -0.01, 0], [0.01, 3.44, 0], [0, 0, 2.74]]}, {"site": "O1", "mean": -1.33, "tensor": [[-1.49, 0, 0], [0, -1.49, 0], [0, 0, -1.02]]}, {"site": "O2", "mean": -1.66, "tensor": [[-1.55, 0, 0], [0, -1.55, 0], [0, 0, -1.9]]}, {"site": "O3", "mean": -1.76, "tensor": [[-1.09, 0, -0.06], [0, -2.79, 0], [-0.09, 0, -1.4]]}, {"site": "O4", "mean": -1.37, "tensor": [[-1.38, 0, -0.05], [0, -1.39, 0], [-0.03, 0, -1.34]]}]}, "measured": ["Measured on Mg3Si2O5(OH)4 (chrysotile): refractive index 1.53 (at 589 nm, single value listed).", "Measured on Mg3Si2O5(OH)4 (chrysotile): refractive index 1.55 (at 589 nm, single listed index).", "Measured on Mg3Si2O5(OH)4 (antigorite): refractive index 1.55 (at 589 nm, single value).", "Measured: size of the birefringence 0.008 (lizardite, at 589 nm)."], "ground_state": {"method": "r²SCAN+rVV10", "program": "dft", "energy_above_hull_meV_per_atom": 0, "magnetic_order": "none"}, "run_times": {"this_property": ["HSE06 single point (18 atoms, 18 k-points): 7 s on 16 vCPUs (AMD EPYC).", "HSE06 DFPT permittivity and Born charges with their ground state (18 atoms, 18 k-points, further k-points of its own for the field's response): 20 s on 16 vCPUs (AMD EPYC).", "Together these used 7.2 vCPU-minutes."]}}